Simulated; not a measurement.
{"formula": "Mg2Pd3Si2", "space_group": "R3m", "property": "Bader charges", "method": {"name": "r²SCAN, with Bader's analysis of the density", "program": "our DFT code", "known_error": "In our tests on over 100 crystals, our DFT code's and VASP's mean charges of an element differed by 0.01 e in the median, and by about 0.3 e at most, in perchlorates, where our DFT code's match a calculation with all the electrons."}, "notes": ["Sites are numbered by element in the order of the structure's list, and are given only where an element's atoms differ by 0.05 e or more.", "A Bader charge is not an oxidation state: in a salt it's usually smaller, and in an alloy it also counts how the atoms share the space.", "Our own script averages the atoms' charges, and gives any maximum of the density on a bond between two like atoms of a non-metal or metalloid to those atoms.", "Electrons between the atoms, as in an electride, count as an atom's unless the density has a maximum there."], "values": {"mean_charges_e": {"Mg": 1.62, "Pd": -1.06, "Si": -0.04}, "charges_of_unlike_sites_e": {"Pd1": -1.33, "Pd2": -1.07, "Pd3": -0.76, "Si1": 0.24, "Si2": -0.31}, "mean_basin_volumes_Å3": {"Mg": 5.5, "Pd": 20.6, "Si": 18.3}}, "structure": {"cell": {"a": 4.291, "c": 20.586}, "sites": [["Mg", "3a", 0, 0, 0], ["Mg", "3a", 0, 0, 0.4802], ["Pd", "3a", 0, 0, 0.123], ["Pd", "3a", 0, 0, 0.6149], ["Pd", "3a", 0, 0, 0.8697], ["Si", "3a", 0, 0, 0.2449], ["Si", "3a", 0, 0, 0.7413]], "relaxed_in": "r²SCAN", "starting_structure": "a calculated one from the Open Quantum Materials Database"}, "ground_state": {"method": "r²SCAN", "program": "our DFT code", "energy_above_hull_meV_per_atom": 77, "magnetic_order": "none"}, "run_times": {"this_property": ["Our DFT code, r²SCAN single point with Bader charges (7 atoms, 864 k-points): 44 s on 4 vCPUs (Intel Xeon)."]}}